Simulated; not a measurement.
{"formula": "TbNi5Ge3", "space_group": "Pnma", "property": "relaxed structure and formation energy", "method": {"name": "r²SCAN", "program": "our DFT code", "known_error": "On compounds of trivalent lanthanides with 4f in the core in our tests, it missed measured volumes by 1.5% and five formation enthalpies by 0.1 eV per atom on average. Its competing phases and elements may have used any of our builds. Put on one zero, their energies agreed within 0.13 meV per atom in nine of ten, but about one magnetic run in fifty ended in another state."}, "notes": ["A learned potential took the relaxation's first steps, and DFT finished it. No distortion of lower symmetry was looked for, except any that an order of spins or orbitals brings, so the crystal may be unstable against one.", "The hull is built from a list of measured and predicted phases of these elements, in the same method. Most of those were relaxed by a learned potential and then loosely by DFT, which in a few left the potential's cell as it was.", "The states at the Fermi level are averaged over about 0.1 eV.", "A label such as Ni1 counts that element's sites, in the structure's order.", "The formation energy is relative to hcp Tb (taken without spin, though weak 5d moments would lower that metal by about 20 meV per atom in r²SCAN with 4f frozen), ferromagnetic fcc Ni and diamond Ge.", "Our list of phases has no other structure of this formula, so none was compared.", "Tb is calculated as trivalent, with its 4f electrons held in the core, so their moment and levels are left out. Its PAW file is pslibrary's, regenerated with an added f projector that was set by agreement with VASP.", "Holding 4f in the core leaves false steps in formation energy from one lanthanide to the next. The energy above the hull mostly cancels these steps. A frozen 4f shell overstates the lanthanides' contraction."], "values": {"formation_energy_eV_per_atom": -0.529, "energy_above_hull_meV_per_atom": 0, "band_gap_eV": 0.0, "states_at_fermi_level_per_eV_per_atom": 0.46, "unenhanced_sommerfeld_coefficient_mJ_per_K2_per_mol_of_atoms": 1.08, "density_g_per_cm3": 9.03, "volume_Å3_per_atom": 13.69, "magnetic_order_without_4f_moments": "none", "dimensions_of_bonding": 3, "is_polar": false, "nearest_neighbours_Å": {"Ni–Ge": 2.3, "Tb–Ge": 2.96}, "neighbours": {"Tb": "6 Ge (4 at 2.96 and 2 at 2.97 Å) and 11 Ni at 3.03 to 3.32 Å", "Ni1": "4 Ge (1 at 2.31, 1 at 2.35 and 2 at 2.37 Å), 5 Ni (2 at 2.53, 2 at 2.56 and 1 at 2.57 Å) and 1 Tb at 3.06 Å", "Ni2": "5 Ge (1 at 2.36, 2 at 2.48 and 2 at 2.53 Å), 8 Ni at 2.57 to 3.06 Å and 1 Tb at 3.30 Å", "Ni3": "4 Ge (1 at 2.30, 1 at 2.35 and 2 at 2.38 Å), 5 Ni (1 at 2.61, 2 at 2.71 and 2 at 3.02 Å) and 3 Tb (2 at 3.06 and 1 at 3.08 Å)", "Ni4 and Ni5": "4 Ge at 2.34 to 2.44 Å, 5 Ni at 2.56 to 2.78 Å and 3 Tb at 3.03 to 3.32 Å [more Ni from 3.28 Å]", "Ge1 and Ge3": "7 Ni at 2.31 to 2.48 Å and 2 Tb at 2.96 to 2.97 Å", "Ge2": "7 Ni at 2.30 to 2.53 Å and 2 Tb at 2.96 Å"}, "shortest_distances_of_other_pairs_Å": {"Ge–Ge": 2.99, "Tb–Tb": 3.84}, "lowest_mixture_of_other_formulas": [{"formula": "Tb2Ni12Ge7", "space_group": "P-6", "share_of_atoms": 0.778, "formation_energy_eV_per_atom": -0.481, "structure_is_from": "Alexandria"}, {"formula": "TbNi3Ge2", "space_group": "C2/m", "share_of_atoms": 0.222, "formation_energy_eV_per_atom": -0.63, "structure_is_from": "Alexandria"}], "energy_above_that_mixture_meV_per_atom": -15}, "structure": {"cell": {"a": 18.95, "b": 3.838, "c": 6.776}, "sites": [["Tb", "4c", 0.1451, 0.25, 0.1212], ["Ni", "4c", 0.0135, 0.25, 0.3839], ["Ni", "4c", 0.1122, 0.25, 0.6434], ["Ni", "4c", 0.2921, 0.25, 0.9262], ["Ni", "4c", 0.3003, 0.25, 0.3107], ["Ni", "4c", 0.4955, 0.25, 0.6348], ["Ge", "4c", 0.2361, 0.25, 0.6173], ["Ge", "4c", 0.4135, 0.25, 0.9103], ["Ge", "4c", 0.4252, 0.25, 0.3507]], "relaxed_in": "r²SCAN", "before_relaxation": {"source": "a calculated one from the Open Quantum Materials Database", "space_group": "Pnma", "cell": {"a": 19.164, "b": 3.881, "c": 6.816}, "sites": [["Tb", "4c", 0.1457, 0.25, 0.1214], ["Ni", "4c", 0.0132, 0.25, 0.3825], ["Ni", "4c", 0.1122, 0.25, 0.6406], ["Ni", "4c", 0.2928, 0.25, 0.926], ["Ni", "4c", 0.3, 0.25, 0.3109], ["Ni", "4c", 0.4965, 0.25, 0.6331], ["Ge", "4c", 0.236, 0.25, 0.6173], ["Ge", "4c", 0.4139, 0.25, 0.908], ["Ge", "4c", 0.4242, 0.25, 0.3513]]}}, "notes_on_the_results": {"notes": ["The relaxed crystal is itself among the listed phases, one built by analogy with a form of YNi₅Ge₃.", "No lower state came from starting with parallel or opposed spins."]}, "run_times": {"relaxation_and_ground_state": ["The learned potential PET-OMat, first guess at the structure, which DFT may not use (36 atoms): 9 s on 4 vCPUs (Intel Xeon).", "Our DFT code, r²SCAN single point, 10 runs (36 atoms): from 83 s to 7.9 min (both of those: 80 k-points, spin-polarised, light settings) on 4 vCPUs, summing to 35 min.", "Our DFT code, r²SCAN single point, 5 runs (spin-polarised, light settings): from 41 s (36 atoms, 80 k-points) to 1.8 min (72 atoms, 40 k-points) on 16 vCPUs (AMD EPYC), summing to 5.2 min.", "Our DFT code, r²SCAN relaxation (36 atoms, 80 k-points, 6 steps): 51 s on 16 vCPUs (AMD EPYC).", "Our DFT code, r²SCAN single point with band energies (36 atoms, 100 k-points, bands at 120 k-points): 74 s on 16 vCPUs (AMD EPYC).", "Together these used 4.3 vCPU-hours."]}}